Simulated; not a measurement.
{"formula": "FeSe2", "space_group": "Pnnm", "property": "Mössbauer parameters", "of": {"nucleus": "57Fe"}, "method": {"name": "r²SCAN", "program": "dft", "known_error": "In our tests its isomer shifts missed 37 measured ones by 0.07 mm/s on average, and its splittings were typically a quarter off, but far more in FeSi, FeP and FeSe and where d orbitals are nearly degenerate."}, "notes": ["The parameters are for atoms at rest. The splitting has the sign of eQVzz, for the excited nucleus's tabulated quadrupole moment Q of +160 mb (Stone, IAEA, INDC(NDS)-0833, 2021).", "The isomer shift is against α-iron, at room temperature, from the density at the nucleus by a straight line that is fitted to measured shifts.", "Where the asymmetry is near 1, the signs and Vzz's axis say little."], "values": {"sites": {"Fe": {"isomer_shift_mm_per_s": 0.38, "quadrupole_splitting_mm_per_s": -0.49, "Vzz_1e21_V_per_m2": -2.68, "asymmetry": 0.84, "Vzz_axis": "along c"}}}, "structure": {"cell": {"a": 4.783, "b": 5.759, "c": 3.583}, "sites": [["Fe", "2a", 0, 0, 0], ["Se", "4g", 0.2134, 0.3697, 0]], "relaxed_in": "r²SCAN", "starting_structure": "a measured one from the Crystallography Open Database"}, "ground_state": {"method": "r²SCAN", "program": "dft", "energy_above_hull_meV_per_atom": 21, "magnetic_order": "none"}, "notes_on_the_results": {"notes": ["By Löwdin's projections, Fe's d orbitals hold 7.00 electrons, and dxy + dx²−y² − (dxz + dyz)/2 − dz² is −0.07, with z along the axis of Vzz. These counts move charge from anions to cations, so they compare only between sites with like neighbours, and to about 0.03 electron. A positive imbalance makes Vzz more positive, but uneven p orbitals, which aren't counted, often outweigh it.", "The remaining notes are on the crystal's structure and ground state.", "At its size, the gap in r²SCAN is typically 20 to 40% too narrow, by our tests, and can be under half the real one."]}, "run_times": {"this_property": ["r²SCAN single point with electric field gradients (6 atoms, 400 k-points): 10 s on 4 vCPUs (Intel Xeon).", "r²SCAN single point (6 atoms, 400 k-points): 22 s on 4 vCPUs (AMD EPYC).", "Together these used 2.1 vCPU-minutes."]}}